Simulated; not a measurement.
{"formula": "Cs2RbAg2Br7", "space_group": "I4/mmm", "property": "plasma frequency and Fermi velocity", "method": {"name": "r²SCAN+rVV10", "program": "The DFT code and BoltzTraP2 26.3.1", "known_error": "In our tests on 28 metals, its plasma frequencies missed the measured ones by 13% in the median and were mostly too high, most of all in the magnets Fe and FeSn, at 1.7 and 2.6 times the measured."}, "notes": ["BoltzTraP2 interpolated the bands from 157 irreducible k-points. The sums over the Fermi surface are at 300 K, without spin–orbit coupling. The plasma frequency is Drude's, unscreened. All electrons are taken to have one mean free path λ, which isn't calculated. Correlations that make electrons heavier are left out."], "caution": "The crystal's structure or ground state is in some doubt; see the notes after the results.", "values": {"plasma_frequency_eV": 2.31, "rms_fermi_velocity_1e5_m_per_s": 6.13, "resistivity_times_mean_free_path_1e-16_ohm_m2": 56.8, "lowest_plasma_frequency_eV": 0.23, "highest_plasma_frequency_eV": 2.83, "resistivity_times_mean_free_path_along_best_axis_1e-16_ohm_m2": 38.0, "resistivity_times_mean_free_path_along_worst_axis_1e-16_ohm_m2": null}, "structure": {"cell": {"a": 5.371, "c": 27.826}, "sites": [["Cs", "4e", 0, 0, 0.1794], ["Rb", "2a", 0, 0, 0], ["Ag", "4e", 0, 0, 0.4047], ["Br", "2b", 0, 0, 0.5], ["Br", "4e", 0, 0, 0.3081], ["Br", "8g", 0, 0.5, 0.0892]], "relaxed_in": "r²SCAN+rVV10", "starting_structure": "a calculated one from the Alexandria database"}, "ground_state": {"method": "r²SCAN+rVV10", "program": "dft", "energy_above_hull_meV_per_atom": 13, "magnetic_order": "none"}, "notes_on_the_results": {"notes": ["The plasma frequency is 2.83 eV in the ab plane and 0.23 along c, with a root mean square of 2.31. On their own k-mesh, these sums have 0.18 states per eV and atom at the Fermi level.", "The resistivity times λ is 38.0 × 10⁻¹⁶ Ω m² in the ab plane and 5000 along c, with a harmonic mean of 56.8. A product of over 999 isn't given as a value, since it is only rough, and the k-mesh's noise can make it far too low.", "The remaining notes are on the crystal's structure and ground state.", "By the formula's charges, there are holes on its Ag or its anions, which r²SCAN+rVV10 may spread too far. So the real crystal may have moments or a gap, as most other salts with such holes do in our calculations."]}, "run_times": {"this_property": ["r²SCAN+rVV10 single point with band energies, 5 runs (12 atoms, 128 k-points): from 11 s (bands at 30 k-points) to 41 s (bands at 320 k-points) on 16 vCPUs (Intel Xeon), summing to 2.1 min.", "BoltzTraP2, band interpolation and Boltzmann transport, 3 runs (12 atoms, 3 bands): from 3 s (30 irreducible k-points) to 4 s (157 irreducible k-points) on 4 vCPUs (AMD EPYC), summing to 10 s.", "Together these used 35 vCPU-minutes."]}}